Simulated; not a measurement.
{"formula": "Y2Co2Sn", "space_group": "Cmmm", "property": "Mössbauer parameters", "of": {"nucleus": "119Sn"}, "method": {"name": "r²SCAN", "program": "dft", "known_error": "In our tests its isomer shifts missed 27 measured ones by 0.12 mm/s on average, and its splittings were typically a quarter off, and too large for tin(II)."}, "notes": ["The parameters are for atoms at rest. Velocities are for the γ ray of 23.87 keV. The splitting has the sign of eQVzz, for the excited level's tabulated quadrupole moment Q of −132 mb (Stone, IAEA, INDC(NDS)-0833, 2021).", "The hyperfine field rests on the calculated magnetic order, leaves out its orbital and dipolar parts, and isn't given as a value. At Sb in Pd₂MnSb it was 15% too large (Phys. Rev. C 13, OSTI 7362589).", "The isomer shift is against CaSnO₃ or SnO₂, from the density at the nucleus by a straight line that is fitted to the measured shifts of 27 sites. How well it ranks similar crystals hasn't been tested.", "Spin–orbit coupling is left out, which can move the gradients at and beside Sn. In our tests it moved some heavy elements' by next to nothing, and Bi's in Bi₂Se₃ by over half.", "The gradients are those of the magnetic state, whose order, uneven filling of the orbitals or slight distortion can give a site a gradient or an asymmetry that the structure's symmetry forbids.", "The remaining notes are on the crystal's structure and ground state.", "r²SCAN puts the magnetic metals Cr, Fe and Co too low in energy beside many of their compounds, so one that has been made can seem unstable, most of all where that element is among its competing phases.", "r²SCAN can give a metal moments that are too large, or that the real one lacks, and can choose the wrong order."], "values": {"sites": {"Sn": {"isomer_shift_mm_per_s": 1.89, "quadrupole_splitting_mm_per_s": 1.1, "Vzz_1e21_V_per_m2": -12.9, "asymmetry": 0.38, "Vzz_axis": "along b (towards a neighbouring Co)", "contact_hyperfine_field_T": null}}}, "structure": {"cell": {"a": 3.807, "b": 13.777, "c": 3.987}, "sites": [["Y", "4i", 0, 0.135, 0], ["Co", "4j", 0, 0.2928, 0.5], ["Sn", "2c", 0.5, 0, 0.5]], "relaxed_in": "r²SCAN", "starting_structure": "a calculated one from the Alexandria database"}, "ground_state": {"method": "r²SCAN", "program": "dft", "energy_above_hull_meV_per_atom": 87, "magnetic_order": "antiferromagnetic"}, "notes_on_the_results": {"notes": ["At Sn the calculation gives a contact hyperfine field of size 6.7 T.", "By Löwdin's projections, Sn's valence shell holds 1.43 s and 3.16 p electrons, of which the p orbital along the axis of Vzz holds 1.16 electrons, and the two across it 1.00 each on average. These counts move charge from anions to cations, so they compare only between sites with like neighbours, and to about 0.03 electron. In our tests an imbalance of under 0.2 electron followed the gradient poorly. In a few test crystals an s electron was worth about +3.6 mm/s of shift, and a p electron −0.4."]}, "run_times": {"this_property": ["r²SCAN single point with electric field gradients, 2 runs (10 atoms, spin-polarised): 43 s (864 k-points) and 80 s (2,160 k-points) on 16 vCPUs (AMD EPYC).", "r²SCAN single point (10 atoms, 540 k-points, spin-polarised): 26 s on 16 vCPUs (AMD EPYC).", "Together these used 40 vCPU-minutes."]}}